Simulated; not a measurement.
{"formula": "YVOSe2", "space_group": "C2/m", "property": "dielectric response", "method": {"name": "PBEsol+U (U = 2.4 eV on V) perturbation theory, at 0 K", "program": "dft", "known_error": "In our tests of PBEsol on magnetic insulators, nearly all with a U, the electronic permittivity was typically 17% above the measured one (17 crystals, whose mean errors ran from 5 to 40%), and the static one typically 15% off, mostly too high, and at worst by about 43% (19, many measured at room temperature)."}, "notes": ["HSE06, or a U, can also open a gap in a crystal that is really a metal, and an insulator's response then doesn't apply to it.", "The remaining notes are on the crystal's structure and ground state.", "r²SCAN can give a metal moments that are too large, or that the real one lacks, and can choose the wrong order."], "caution": "Some of these results are doubtful; see the notes after them.", "values": {"static_permittivity": null, "electronic_permittivity": null, "ionic_permittivity": null, "refractive_index": null, "principal_refractive_indices": null, "birefringence": null, "reflectance_below_the_gap": null, "electronic_polarisability_Å3_per_formula_unit": null, "static_permittivity_tensor": null, "electronic_permittivity_tensor": null, "born_charges_e": null, "infrared_active_frequencies_cm-1": null, "permittivity_that_each_adds": null, "other_optical_frequencies_cm-1": null, "highest_polar_longitudinal_frequency_cm-1": null}, "structure": {"cell": {"a": 11.596, "b": 3.681, "c": 8.471, "beta": 93.58}, "sites": [["Y", "4i", 0.2261, 0, 0.3177], ["V", "2a", 0, 0, 0], ["V", "2d", 0, 0.5, 0.5], ["O", "4i", 0.3347, 0, 0.5562], ["Se", "4i", 0.058, 0, 0.7059], ["Se", "4i", 0.3535, 0, 0.9452]], "relaxed_in": "r²SCAN", "starting_structure": "a guess, made by putting other elements into another crystal's structure, and relaxing or resizing it with learned potentials"}, "ground_state": {"method": "r²SCAN", "program": "dft", "energy_above_hull_meV_per_atom": 62, "magnetic_order": "ferromagnetic", "kind_of_order_is_decided_in_this_method": false}, "notes_on_the_results": {"notes": ["Those differ slightly, which adds to the error of any difference between the runs, and can by itself fail a check.", "No permittivity is given. In r²SCAN the gap is under 0.3 eV, so the crystal was relaxed again in PBEsol+U, with a U of 2.4 eV on V. These results are for that crystal, and the structure that is given is the one from which it began. The new cell is 3.0% smaller. In PBEsol+U the crystal has no gap, so it screens a steady field completely.", "The crystal has no gap in r²SCAN, and a separate run found one of 0.53 eV in HSE06.", "The remaining notes are on the crystal's structure and ground state.", "The magnetic order is undecided, since the lowest states are too close to rank with confidence.", "The ground state's bands, in r²SCAN, touch or overlap only slightly, and that functional can close a real gap."]}, "run_times": {"this_property": ["r²SCAN+U single point, 4 runs (10 atoms, spin-polarised): from 12 s (30 k-points, light settings) to 35 s (48 k-points) on 4 vCPUs (Intel Xeon), summing to 87 s.", "r²SCAN+U single point (10 atoms, 540 k-points, spin-polarised): 61 s on 16 vCPUs (Intel Xeon).", "r²SCAN+U search for the lowest filling of the orbitals, 2 runs (10 atoms, 16 k-points, spin-polarised, light settings): 12 s to 2.2 min each on 4 vCPUs (Intel Xeon).", "r²SCAN+U relaxation (10 atoms, 240 k-points, spin-polarised, 5 steps): 16 s on 16 vCPUs (AMD EPYC).", "PBEsol+U single point, 11 runs (10 atoms, spin-polarised): from 10 s (30 k-points, light settings) to 34 s (48 k-points) on 4 vCPUs (Intel Xeon), summing to 3.5 min.", "PBEsol+U single point (10 atoms, 588 k-points, spin-polarised): 28 s on 16 vCPUs (Intel Xeon).", "PBEsol+U search for the lowest filling of the orbitals, 2 runs (10 atoms, 16 k-points, spin-polarised, light settings): 15 s to 2.0 min each on 4 vCPUs (Intel Xeon).", "PBEsol+U relaxation (10 atoms, 240 k-points, spin-polarised, 6 steps): 26 s on 16 vCPUs (Intel Xeon).", "PBEsol+U single point (10 atoms, 30 k-points, spin-polarised, light settings): 14 s on 4 vCPUs (Intel Xeon).", "PBEsol+U single point with band energies, 4 runs (10 atoms, 588 k-points, spin-polarised): from 24 s (bands at 20 k-points) to 50 s (bands at 344 k-points) on 16 vCPUs (Intel Xeon), summing to 2.2 min.", "Together these used 1.8 vCPU-hours."]}}